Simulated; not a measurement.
{"formula": "Nb6VMo5", "space_group": "Immm", "property": "magnetic moments under pressure", "method": {"name": "r²SCAN, from cells of slightly less and more volume with the shape and atoms relaxed, at 0 K", "program": "dft", "known_error": "In our tests of r²SCAN on three strongly magnetic metals, the net moment's fall with pressure was within 12% of the measured one in two of them, but three times too small in YFe₂, and in 29 crystals whose d ln m/d ln V was 1 or more, another meta-GGA found no magnetic order in half, and typically differed by a factor of two in the rest."}, "notes": ["The remaining notes are on the crystal's structure and ground state.", "r²SCAN can give a metal moments that are too large, or that the real one lacks, and can choose the wrong order."], "caution": "The crystal's structure or ground state is in some doubt; see the notes after the results.", "structure": {"cell": {"a": 4.545, "b": 6.422, "c": 13.662}, "sites": [["Nb", "4g", 0, 0.2516, 0], ["Nb", "8l", 0, 0.2492, 0.3325], ["V", "2b", 0, 0.5, 0.5], ["Mo", "2c", 0.5, 0.5, 0], ["Mo", "4i", 0, 0, 0.164], ["Mo", "4j", 0.5, 0, 0.3329]], "relaxed_in": "r²SCAN", "starting_structure": "a calculated one from the Alexandria database"}, "values": {"log_moment_slope_with_log_volume": 3.56, "hydrostatic_bulk_modulus_GPa": 206}, "ground_state": {"method": "r²SCAN", "program": "dft", "energy_above_hull_meV_per_atom": 15, "magnetic_order": "antiferromagnetic"}, "notes_on_the_results": {"notes": ["With 2% less and more volume (steps of 0.02 in ln V), and the shape and atoms relaxed, in the same magnetic order, the pressure changes by +4.27 and −3.97 GPa, which is a bulk modulus of 206 GPa. Each 1% of volume changes a by 0.32%, b by 0.33% and c by 0.35%.", "The integral of the spin density's size, which is 0.21 μB per atom, changes by −7.80% when squeezed and by +6.43% when stretched, so d ln m/d ln V is 3.56.", "The remaining notes are on the crystal's structure and ground state.", "In its magnetic order, a distortion strains the crystal by up to 0.3%, which is averaged out in the structure that is given."]}, "run_times": {"this_property": ["r²SCAN relaxation in a fixed cell, 7 runs (24 atoms, 288 k-points, spin-polarised): from 2.0 min (2 steps) to 6.7 min (3 steps) on 16 vCPUs (Intel Xeon), summing to 25 min."]}}